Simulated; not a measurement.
{"material": "amorphous Zr₅₃B₂₅Nb₂₂", "nominal_atomic_percent": {"B": 25.0, "Nb": 22.0, "Zr": 53.0}, "how_its_cells_were_made": "The learned potential PET-MAD-S 1.6 cooled 6 melts of about 100 atoms (starting temperature 4000 to 4200 K) at 110 to 120 K/ps, with its pressure corrected to DFT's, to 45% of their starting temperature, and then to 300 K in a few ps. VASP, in r²SCAN at one k-point, without spin, then relaxed each glass's atoms and volume at 0 K. So fast a quench leaves more disorder than a real glass has, and the composition may really crystallise or unmix.", "cell": "Number 6 of 6. One cell's values scatter about the glass's.", "atoms_in_the_cell": {"B": 26, "Nb": 22, "Zr": 54}, "structure": {"method": "A learned potential's quench, relaxed in r²SCAN by VASP.", "cubic_cell_side_angstrom": 12.196, "positions_angstrom": {"B": [[6.86, 11.75, 7.83], [1.82, 4.91, 0.84], [9.83, 3.07, 8.42], [2.08, 5.88, 9.66], [2.19, 3.22, 1.25], [11.52, 3.61, 2.83], [8.73, 11.14, 1.57], [3.45, 10.98, 6.7], [11.75, 0.25, 4.99], [9.95, 2.84, 6.64], [6.82, 12.18, 6.07], [5.97, 6.41, 2.33], [2.05, 11.82, 1.55], [8.34, 1.73, 3.31], [7.63, 2.79, 12.01], [1.07, 5.15, 5.74], [7.99, 10.97, 6.59], [8.21, 6.46, 5.03], [2.3, 8.69, 3.2], [11.36, 8.2, 6.36], [9.65, 0.18, 0.7], [5.61, 11.78, 2.46], [5.54, 8.34, 8.4], [10.39, 10.74, 1.19], [6.87, 7.66, 1.37], [0.76, 4.82, 9.31]], "Nb": [[3.42, 8.57, 7.63], [3.35, 6.42, 11.73], [9.04, 8.94, 1.9], [5.76, 10.04, 6.57], [4.47, 8.1, 1.31], [11.6, 4.25, 7.38], [3.45, 9.23, 5.11], [10.86, 6.06, 5.54], [11.93, 12.11, 0.33], [10.24, 8.06, 4.06], [1.29, 4.69, 3.25], [2.06, 9.91, 0.32], [3.77, 10.38, 2.64], [6.69, 10.03, 1.2], [3.28, 6.05, 6.02], [3.88, 6.94, 3.63], [8.61, 7.61, 11.73], [0.97, 7.55, 4.77], [9.85, 2.49, 1.72], [4.72, 11.81, 4.64], [6.01, 7.1, 6.48], [6.18, 5.27, 4.45]], "Zr": [[2.29, 3.83, 7.7], [10.29, 0.05, 3.03], [7.62, 11.08, 3.94], [4.56, 11.51, 0.06], [7.43, 9.69, 9.01], [12.13, 2.77, 5.1], [4.21, 10.89, 9.15], [0.26, 6.14, 11.27], [11.49, 1.02, 7.37], [7.34, 0.8, 1.28], [2.16, 1.1, 11.79], [2.08, 0.61, 8.1], [8.46, 4.91, 7.09], [10.32, 5.32, 9.48], [6.8, 0.44, 10.26], [7.2, 3.67, 9.71], [0.95, 9.96, 7.08], [7.47, 6.8, 9.31], [0.36, 10.13, 2.8], [2.09, 8.46, 10.1], [0.22, 11.15, 9.95], [9.03, 10.6, 11.38], [10.57, 10.45, 5.71], [10.62, 8.54, 8.89], [11.45, 8.95, 12.15], [1.87, 12.19, 5.03], [1.49, 7.23, 1.62], [4.44, 6.03, 9.03], [5.14, 2.68, 12.11], [9.25, 4.65, 12.05], [11.16, 5.96, 2.09], [0.8, 1.5, 2.57], [12.11, 3.42, 0.39], [9.5, 11.53, 8.57], [3.34, 3.23, 4.83], [5.39, 8.58, 10.88], [7.86, 1.82, 7.66], [2.54, 3.92, 10.95], [9.53, 1.68, 10.85], [4.86, 0.95, 7.08], [9.16, 0.83, 5.49], [6.3, 1.97, 4.52], [6.93, 3.69, 2.13], [0.86, 6.78, 7.74], [0.05, 2.49, 9.78], [5.44, 4.08, 6.95], [9.14, 3.77, 4.4], [4.27, 1.96, 9.55], [4.01, 4.76, 1.95], [8.39, 6.12, 2.54], [6.55, 8.31, 3.82], [8.64, 8.34, 6.54], [3.84, 1.45, 2.36], [6.26, 5.76, 12.07]]}}, "density": {"method": "The volume that VASP's r²SCAN gave after the learned potential's quench.", "known_error": "Against 31 measured amorphous metals it was 3% high on average, and its root-mean-square error in a change was 9%.", "g_per_cm3": 6.64}, "resistivity": {"method": "Calculated by the Kubo–Greenwood formula, in r²SCAN without spin, by our plane-wave PAW DFT code, at 500 eV on a shifted 3×3×3 mesh. The formula's delta function is broadened to a half-width of 0.1 eV at 1/e of its height. The conductivity is averaged over the axes. The structure is VASP's relaxed one, with no thermal motion, so the temperature enters only by the Fermi function. Spin–orbit coupling, localisation beyond the cell, and a real sample's impurities, voids and surfaces are left out.", "known_error": "It narrowly missed our bar on 93 measured amorphous metals with under 40% of Mn, Fe and Co. It was about 10% low on average, and the root-mean-square error of the logarithm was 26% (32% among films), against 53% for one constant. By a split made afterwards, the 71 that are based on transition metals give 21% against 28%, with 83% of clearly different pairs in the right order, where our bar is 85%. All ten that measure over 300 µΩ cm came out at 0.4 to 0.7 of that. Only one of the 93 held nitrogen, and none was a boride or phosphide of an early transition metal.", "cautions": ["Some of these results are doubtful; see the notes after them."], "at_300_k_microohm_cm": 183.0, "at_other_broadenings_microohm_cm": {"0.05 eV": 196.0, "0.2 eV": 168.0, "0.4 eV": 158.0}, "notes_on_the_results": {"cautions": ["In this cell, the program found no broadening at which the conductivity is level at 300 K.", "Among the checked alloys that were calculated at 100 to 200 µΩ cm, one constant did as well as this method (22%), so a small difference from another such alloy may not be real."]}}, "density_of_states": {"method": "Our sums over the same levels, in r²SCAN without spin, by our plane-wave PAW DFT code, each broadened by exp(−x²/s²) with s = 0.15 eV, and counting both spins.", "known_error": "It wasn't checked against measurements. A measured Sommerfeld coefficient is larger than the bare one, by the electrons' coupling to vibrations and spins.", "at_the_fermi_level_per_ev_and_atom": 0.77}, "run_times": ["r²SCAN ground state and Kubo–Greenwood sums in our DFT code (102 atoms): 268 s on 16 vCPUs (AMD EPYC)."]}